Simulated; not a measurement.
{"property": "capture of carriers at a defect's level", "host": "Hf₀.₅Zr₀.₅O₂ in hafnia's polar orthorhombic form, with Hf and Zr in alternate (001) planes", "formula": "HfZrO4", "space_group": "Pc", "defect": "La on a site of Hf next to N on a site of O", "symbol": "La_Hf–N_O", "level": "(+2/+1)", "lies_on": "site 4 of O's 4 kinds (2 Hf and 2 Zr at a mean 2.19 Å in the crystal)", "series": ["Capture at the levels of La_Hf–N_O in Hf₀.₅Zr₀.₅O₂ in hafnia's polar orthorhombic form, with Hf and Zr in alternate (001) planes", "Capture at the (+2/+1) level of La_Hf in Hf₀.₅Zr₀.₅O₂ in hafnia's polar orthorhombic form, with Hf and Zr in alternate (001) planes, alone and with a neighbouring defect", "Capture at the (+2/+1) level of N_O in Hf₀.₅Zr₀.₅O₂ in hafnia's polar orthorhombic form, with Hf and Zr in alternate (001) planes, alone and with a neighbouring defect"], "method": "Every value is calculated by DFT, and not measured, in our plane-wave PAW DFT code. Each is under its method's name: the screened hybrid HSE06; DD-r²SCAN, which is r²SCAN with a share of 1/ε∞ = 0.205 of unscreened exact exchange; the middle-range hybrid HISS; or plain r²SCAN, whose gap is too narrow. The cell has 144 sites, on r²SCAN's lattice, with one mean-value k-point and smooth cutoffs centred on 510 eV (HSE06 and HISS) and 540 eV (DD-r²SCAN and r²SCAN). Each charge's start came from a search of many sites, shapes and spins in r²SCAN and HSE06, on an earlier build. HSE06 relaxed those starts. To find two states that a downhill path joins, one charge's structure is then given the other charge and relaxed. Each method relaxed both states at those spins, and followed each along the line through the minima, with closed shells kept unpolarised. Lower electronic states were searched for at both minima's structures, and not at the other points. The points take a looser SCF tolerance than the default, which moved a test's energy by under 0.2 meV. Where the carrier leaves its orbital on the defect, the difference of the two curves is extended as a straight line. Levels have Kumagai and Oba's correction (Phys. Rev. B 89, 195205), and count from that method's own band edges. The ions beyond the cell are added, as a second vibration that a point charge displaces, to the relaxation energies, Huang–Rhys factors, light, barriers and cross-sections. Cross-sections follow Alkauskas, Yan and Van de Walle (Phys. Rev. B 90, 075202), on each method's anharmonic curves. All take HSE06's electron–phonon coupling with the bands within 26 meV of the edge, uncorrected for the cell's charge, and a point charge's Sommerfeld factor at HSE06's harmonic mean mass. That analysis is by our own code. There is no spin–orbit coupling, dispersion term, vibrational entropy or narrowing of the gap by vibrations.", "lab_check": {"result": "This kind missed most of the marks that were set before it was compared with measurements. Only its levels passed. The figures are HSE06's, mostly for Si, Ge and GaN, and no gate oxide or silicon nitride was checked.", "levels": "Passed in HSE06 and DD-r²SCAN, and missed in the other two. 55 of 57 were found, and missed by 0.13 eV on average (10% of the gap), and by up to 0.67. DD-r²SCAN's missed by 0.13, HISS's by 0.18 and r²SCAN's by 0.28. Differences within a host missed by 0.14 eV, which is 90% of their mean size, though those over 0.2 eV had the right sign in 93% of pairs. The only three in oxides (Ga₂O₃ and ZnO) were all about 0.4 eV too shallow (34 to 71% of their depth). HSE06's gaps of GaN and AlN are 8% too narrow, and the other hybrids' 5 to 16% too wide. Oxides' gaps may be further off.", "relaxation_energies": "Missed. 20 were too large by 0.17 eV on average (53% of the measured mean), as an offset and not a factor, and the other hybrids' were larger still. In GaN about 0.07 eV of that comes from how the measured ones are defined. Changes within a host were good to 28%, and those over 0.1 eV had the right sign in 96% of pairs. Ten phonon energies were 37% too low, largely as they leave out the ions beyond the cell.", "light": "Missed. All 16 energies were too low, by 0.45 eV on average (17%; DD-r²SCAN's missed by 12% and HISS's by 11%) and by up to 1.3 in ZnO, though changes over 0.2 eV within a host all had the right sign. Ten widths in GaN were within 11% on average, but their order was unreliable.", "cross_sections": "Missed badly. 30 of 44 got a value. The 16 that release under three times their relaxation energy were off by a median factor of 10, and by up to 10⁵. The other 14 were off by a median factor of about 6,000, and by up to 10¹⁰ or more, nearly all too low, as were all 7 at attractive centres.", "barriers": "Missed. The cross-sections' own had a value for only 11, which missed by 0.02 eV on average, or as much as their size. Of the 16 classical barriers on the curves, 8 were under 0.1 eV, and the rest were 0.12 to 2.3 eV. So a high barrier or a small cross-section here doesn't show that the real capture is slow."}, "known_error": "A random sample, of 69 levels of 25 defects, was repeated in HSE06 in a cell about twice as large, at one k-point. In gaps over 2 eV the levels moved by 0.3% of the gap on average, the relaxation energies by 1.5% of their mean and the barriers by 5% of theirs. In narrower gaps those were 1.3%, 7% and 27%, the last mostly in a few cases. Cross-sections typically moved under twofold, but at worst by over 10⁵ (in Ge). By the later, fuller set of those repeats, about one in nine distances between the minima, and one in seven Huang–Rhys factors, moved by 10% or more. Searching 26 crossings in all coordinates changed their barriers by about 20% of their mean, and lowered 5 by over 0.1 eV. In a small cell, VASP's HSE06 repeated 172 sums of the two relaxation energies to 0.3% of their mean in the wider gaps, and to 0.5% in the narrower. In one more it ended in another electronic state, and was 55% higher. A barrier that rests on an extended curve is rough. Searching 61 defects again, with three times the random moves, found a lower state at 7 of their 183 stable charges (4%).", "definitions": "Q is the mass-weighted distance along the straight line from the higher charge's minimum (x = 0) to the lower's (x = 1). A charge's relaxation energy is its energy at the other's structure above its own minimum. Its phonon energy is from the cell's curvature along Q about that minimum, and its Huang–Rhys factor counts the phonons in its relaxation. A barrier on the curves is the least classical energy at which the two states meet, with the carrier at its band's edge. Tunnelling or a crossing off the line can make a real activation energy far lower, and a repulsive centre's field adds to it. Marcus's is (released − λ)²/4λ, for the mean relaxation energy λ, where the two are within twofold. A capture is inverted if it releases more than the final charge's relaxation energy. Light's energies are vertical ones, between the level and that band's edge. They're given where they lie in the gap and both charges keep the carrier on the defect, and don't show that it glows. A width is at half height, for a Gaussian. It takes one vibration along the line for all those in the cell, and so is narrower than they would give wherever soft and stiff ones both take part. A cross-section is for direct capture by many phonons alone, into one final structure, and is the coefficient over √(3kT/m), with the density-of-states mass. It leaves out capture through excited or hydrogen-like states, other vibrations, Auger capture and light, so a real one can be far larger. The carrier is taken to be in its band, though many oxides trap holes by themselves. A host's atom between the sites, with an empty site beside it, has sometimes just swung aside by about 1 Å, with its bonds whole. A small v is a vacancy.", "notes_with_values_in_HSE06_unless_they_name_another_method": ["In this host HSE06 traps a hole with no defect, about 0.35 eV from its band's edge. So a defect binds one only by as much as its level is deeper than that.", "Some of these results are doubtful; see the notes after them."], "band_gap_eV": {"HSE06": 5.62, "DD-r²SCAN": 6.33, "HISS": 6.49, "r²SCAN": 4.47}, "level_above_valence_band_eV": {"HSE06": 1.98, "DD-r²SCAN": 2.15, "HISS": 2.46, "r²SCAN": 1.07}, "distance_between_the_minima_u½Å": {"HSE06": 6.15, "DD-r²SCAN": 6.06, "HISS": 6.06, "r²SCAN": 6.12}, "longest_move_of_an_atom_Å": {"HSE06": 0.72, "DD-r²SCAN": 0.71, "HISS": 0.7, "r²SCAN": 0.74}, "part_of_each_relaxation_energy_from_ions_beyond_the_cell_eV": 0.29, "states": [{"charge": 2, "net_spin_μB": 0, "structure_in_HSE06": "One N lies between the sites, with 2 O at 1.42 Å, 1 Hf at 2.13 Å, 1 Zr at 2.23 Å and 1 La at 2.79 Å. One La lies on a 7-fold site of Hf, with 7 O at 2.26 to 2.73 Å and 1 N at 2.79 Å. A 4-fold site of O is empty, 1.60 Å from the N and 1.86 Å from the La. Those two atoms are 2.79 Å apart. Of the host's other atoms, these have drawn together: Zr–O from 3.23 to 2.39 Å.", "relaxation_energy_eV": {"HSE06": 2.1, "DD-r²SCAN": 2.1, "HISS": 2.38, "r²SCAN": 1.59}, "phonon_energy_meV": {"HSE06": 68, "DD-r²SCAN": 67, "HISS": 74, "r²SCAN": 59}, "Huang_Rhys_factor": {"HSE06": 30.0, "DD-r²SCAN": 31.0, "HISS": 32.0, "r²SCAN": 25.0}}, {"charge": 1, "net_spin_μB": 1, "structure_in_HSE06": "One N lies between the sites, with 1 O at 1.35 Å, 1 Hf at 2.15 Å, 1 Zr at 2.15 Å and 1 La at 2.65 Å. One La lies on a 7-fold site of Hf, with 7 O at 2.27 to 2.76 Å and 1 N at 2.65 Å. A 4-fold site of O is empty, 1.04 Å from the N and 1.91 Å from the La. Those two atoms are 2.65 Å apart. Of the host's other atoms, these have drawn together: Zr–O from 3.23 to 2.39 Å.", "relaxation_is_a_rough_one_from_an_extended_curve_in": "HSE06, DD-r²SCAN, HISS and r²SCAN", "relaxation_energy_eV": {"HSE06": 4.24, "DD-r²SCAN": 4.54, "HISS": 4.85, "r²SCAN": 3.88}, "phonon_energy_meV": {"HSE06": 31, "DD-r²SCAN": 32, "HISS": 33, "r²SCAN": 29}, "Huang_Rhys_factor": {"HSE06": 130.0, "DD-r²SCAN": 140.0, "HISS": 140.0, "r²SCAN": 130.0}}], "electron_capture": {"reaction": "La_Hf–N_O(+2) + e⁻ → La_Hf–N_O(+1)", "centre": "attractive", "energy_released_eV": {"HSE06": 3.64, "DD-r²SCAN": 4.18, "HISS": 4.03, "r²SCAN": 3.4}, "barrier_rests_on_an_extended_curve_in": "HSE06, DD-r²SCAN, HISS and r²SCAN", "barrier_on_the_curves_eV": {"HSE06": 0.06, "DD-r²SCAN": 0.02, "HISS": 0.09, "r²SCAN": 0.04}, "absorbed_light_that_frees_the_carrier_eV": {"DD-r²SCAN": 6.28, "HISS": 6.41}, "doubts_on_the_cross_section": "A value over 2.4e-14 cm² passes what s-wave scattering allows at 300 K, so it only shows that the capture is very fast.", "direct_multiphonon_cross_section_at_300_K_cm²": {"HSE06": 2.2e-13, "DD-r²SCAN": 6.1e-13, "HISS": 7.9e-14, "r²SCAN": 3.8e-13}, "its_range_among_the_hybrids_in_decades": 0.9, "in_HSE06": {"coupling_eV_per_u½Å": 0.027, "coupling_taken_at": "La_Hf–N_O(+1)", "Sommerfeld_factor_at_300_K": 18.0, "coefficient_at_300_K_cm³_per_s": 1.9e-06, "cross_section_cm²": {"150 K": 3.3e-13, "450 K": 1.8e-13}, "its_activation_energy_near_300_K_eV": -0.01}}, "hole_capture": {"reaction": "La_Hf–N_O(+1) + h⁺ → La_Hf–N_O(+2)", "centre": "repulsive", "energy_released_eV": {"HSE06": 1.98, "DD-r²SCAN": 2.15, "HISS": 2.46, "r²SCAN": 1.07}, "barrier_on_the_curves_eV": {"HSE06": 0.01, "DD-r²SCAN": 0.0, "HISS": 0.0}, "emitted_light_eV": {"DD-r²SCAN": 0.05, "HISS": 0.09}, "no_cross_section": "No usable electron–phonon coupling was obtained."}, "agreement_between_methods": {"the_level_lies": {"in the gap's lower half": "HSE06, DD-r²SCAN, HISS and r²SCAN"}, "the_lower_barrier_on_the_curves_is": {"neither, within 0.05 eV or both too high": "HSE06 and DD-r²SCAN", "the hole's": "HISS", "the electron's": "r²SCAN"}, "the_electron's_capture_is": {"not inverted": "HSE06, DD-r²SCAN, HISS and r²SCAN"}, "the_hole's_capture_is": {"not inverted": "HSE06 and r²SCAN", "inverted": "DD-r²SCAN and HISS"}, "range_of_λ_among_the_hybrids_as_percent_of_its_mean": 13}, "atoms_in_HSE06": {"orbital_that_takes_the_carrier": "By Löwdin's projections at x = 0.5 and one k-point, which can make like atoms differ, it has 47% on N1 (mostly p), 22% on O1 (mostly p) and 13% on O2 (mostly p), and 1% on the half of the atoms that is furthest from the defect.", "bonds_and_near_distances_that_change_most_Å_from_+2_to_+1": ["O1–N1 1.417 → 2.641", "Zr2–N1 3.739 → 2.959", "Zr4–O1 2.701 → 2.129", "Hf1–O10 2.806 → 3.052", "Hf2–O12 2.119 → 2.268", "Zr2–O11 2.998 → 3.147"], "columns": "atom | place at x = 0, in Å from the defect's middle | move to x = 1, in Å | moments at x = 0 and 1, in μB | Bader charges likewise", "nearest_atoms": ["N1 | -0.24 -1.35 0.14 | -0.24 0.52 0.44 | 0.00 0.57 | -0.26 -0.56", "La1 | 0.71 1.16 -0.61 | 0.05 0.00 -0.01 | 0.00 0.02 | 2.21 2.21", "O1 | -0.04 -2.18 -0.99 | -0.03 -0.09 -0.60 | 0.00 0.03 | -0.91 -1.36", "O2 | -1.06 -2.09 1.04 | -0.03 0.13 -0.03 | 0.00 0.23 | -0.94 -0.86", "Hf1 | -2.08 -1.21 -0.90 | 0.17 -0.01 -0.07 | 0.00 0.02 | 2.69 2.71", "Zr1 | 0.93 -1.44 2.05 | 0.01 0.04 0.05 | 0.00 0.01 | 2.69 2.67", "O3 | -0.09 2.97 -1.69 | 0.02 0.03 0.03 | 0.00 0.00 | -1.35 -1.35", "O4 | -0.61 0.12 2.74 | -0.01 0.04 0.20 | 0.00 0.04 | -1.41 -1.39", "O5 | 1.53 2.22 1.31 | 0.00 -0.01 0.02 | 0.00 0.00 | -1.34 -1.34", "O6 | 2.65 2.25 -1.58 | 0.02 0.01 -0.01 | 0.00 0.00 | -1.35 -1.36", "O7 | 1.98 -0.30 -2.07 | 0.04 0.01 -0.01 | 0.00 0.00 | -1.38 -1.39", "O8 | 2.28 -0.25 0.63 | 0.02 0.01 0.01 | 0.00 0.01 | -1.37 -1.37", "O9 | -2.93 -0.03 0.51 | -0.07 -0.08 -0.05 | 0.00 0.01 | -1.39 -1.39", "Zr2 | -2.13 1.33 1.93 | -0.01 -0.08 -0.06 | 0.00 0.02 | 2.72 2.72", "Hf2 | 0.99 -4.05 -0.77 | -0.09 0.16 -0.08 | 0.00 0.01 | 2.77 2.78", "Zr3 | -2.08 -3.92 1.74 | -0.04 -0.01 0.03 | 0.00 0.01 | 2.75 2.74", "Zr4 | 0.60 -1.11 -3.38 | -0.03 -0.09 0.07 | 0.00 0.00 | 2.73 2.74", "O10 | -3.68 -2.73 0.84 | -0.04 -0.07 0.08 | 0.00 0.00 | -1.39 -1.38", "O11 | -0.08 2.84 3.52 | 0.04 0.03 0.05 | 0.00 0.00 | -1.39 -1.38", "O12 | 2.17 -5.33 0.44 | -0.03 0.05 -0.01 | 0.00 0.00 | -1.37 -1.38"]}, "curves_in_HSE06": {"columns": "x | Q in u½Å | the cell's energy in eV above its own minimum, of La_Hf–N_O(+2) | of La_Hf–N_O(+1). Brackets mark a point that the curve leaves out, as one charge's electrons are changing their state there or before it, and a dash one that wasn't obtained.", "points": ["-0.27 | -1.67 | 2.677 | –", "-0.22 | -1.34 | 1.449 | –", "-0.16 | -0.96 | 0.608 | –", "-0.13 | -0.83 | 0.427 | (3.810)", "0.00 | 0.00 | 0.000 | (3.350)", "0.17 | 1.02 | 0.279 | 2.822", "0.33 | 2.05 | 0.714 | 1.787", "0.50 | 3.07 | 1.066 | 0.995", "0.67 | 4.10 | 1.328 | 0.451", "0.83 | 5.12 | 1.556 | 0.116", "1.00 | 6.15 | 1.815 | 0.000", "1.18 | 7.28 | 2.224 | 0.156", "1.36 | 8.35 | 2.829 | 0.621", "1.53 | 9.40 | 3.715 | 1.422", "1.70 | 10.44 | (4.957) | 2.618"]}, "host_crystal": {"primitive_cell_Å": ["0.0000 5.0511 0.0000", "-0.0077 0.0000 5.0781", "5.2654 0.0000 -0.0080"], "supercell_matrix": [[-2, 1, -1], [1, -2, -1], [-1, -2, 1]], "nearest_image_Å": 12.5, "means_over_directions_in_r²SCAN": {"optical_permittivity": 4.88, "static_permittivity": 23.6, "mean_longitudinal_optical_phonon_meV": 83}, "masses_of_one_band_and_valley_in_HSE06": {"electron": {"density_of_states": 1.8, "harmonic_mean": 1.8}, "hole": {"density_of_states": 2.5, "harmonic_mean": 1.7}}}, "notes_on_the_results": {"notes_with_values_in_HSE06_unless_they_name_another_method": ["In La_Hf–N_O(+2), N has left its site.", "At the other charge's structure La_Hf–N_O(+2) has a lower electronic state than the one whose values are given: by 0.08 eV in DD-r²SCAN (net spin 0 μB), 0.07 eV in HISS (net spin 0 μB) and 0.07 eV in r²SCAN (net spin 0 μB).", "In La_Hf–N_O(+1), N has left its site.", "La_Hf–N_O(+1) is never the lowest charge (a negative U), by at least 0.03 eV: +2 and 0 are equal at 1.95 eV from the valence band's edge.", "In HSE06, DD-r²SCAN, HISS and r²SCAN an atom moves by over 0.6 Å, so one straight vibration describes the change only roughly."]}, "run_times": ["HSE06 relaxation and search for lower electronic states in our DFT code, 3 runs (144 atoms): 33 to 51 s each on one H100.", "HSE06 in our DFT code: both charges' relaxations, the points of both curves, and the searches for lower electronic states (144 atoms): 291 s on one H100.", "HSE06 relaxation of the perfect supercell, and band edges in the primitive cell, in our DFT code (144 atoms): 24 s on one H200.", "HSE06 electron–phonon couplings with the band edges in our DFT code (144 atoms): 143 s on one H100.", "DD-r²SCAN in our DFT code: both charges' relaxations, the points of both curves, and the searches for lower electronic states (144 atoms): 333 s on one H100.", "DD-r²SCAN relaxation of the perfect supercell, and band edges in the primitive cell, in our DFT code (144 atoms): 24 s on one H200.", "HISS in our DFT code: both charges' relaxations, the points of both curves, and the searches for lower electronic states (144 atoms): 364 s on one H100.", "HISS relaxation of the perfect supercell, and band edges in the primitive cell, in our DFT code (144 atoms): 34 s on one H200.", "r²SCAN in our DFT code: both charges' relaxations, the points of both curves, and the searches for lower electronic states (144 atoms): 1,149 s on 32 vCPUs (Intel Xeon 6975P-C).", "r²SCAN relaxation of the perfect supercell, and band edges in the primitive cell, in our DFT code (144 atoms): 17 s on 32 vCPUs (AMD EPYC)."]}